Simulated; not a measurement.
{"series": "OH on the dangling bonds in a stack of nitrided SiO₂ on Si(001)", "what_changes": "the site", "about": "These values are gathered from the members' own records, and the series may have further members that aren't given here. A pair of members is compared in the methods that have both. The methods disagree on it if two put it in opposite orders, each by more than any stated margin, and it's otherwise too close to tell if one is within that margin. Signs are counted likewise. A percentage is null where the mean size is within the margin. Agreement between methods doesn't show that they're right.", "quantities": [{"quantity": "the binding energy against the free atoms or radicals, in eV, with the Fermi level at mid-gap in Si", "methods_and_checks": ["Plane-wave PAW DFT, with waves that fade out about a cutoff of 510 eV and end at 561, the one k-point (¼, ¼, ¼) and 0.01 eV of Gaussian smearing. The meta-GGA r²SCAN and the screened hybrid HSE06 each relaxed all the atoms, at a fixed lattice. The learned potential PET-MAD proposed the forms. Each defect is in its lowest held charge, and a group such as OH is whole unless a note says otherwise. A layer's band edges are calculated apart, in the same functional on a k-mesh, and lined up by the potential at its inner atoms. They are the bulk material's, and lack a thin layer's confinement, though a monolayer's are those of the lone sheet. A crystal's have r²SCAN's shift from spin–orbit coupling, which nothing else has, and a glass's lie in the tails of its bands. Against 10 measured activation energies of H₂'s reaction with dangling bonds and of the H's loss, with zero-point terms, HSE06 was 0.35 eV off on average (16% of their size). That missed our marks, but beat predicting no change between like cases. The others' mean misses were: HISS 0.36 eV (17%), r²SCAN 0.39 eV (18%). At the Si and Ge of a channel, its barriers counted from H₂ in the gas were on average 0.33 eV too low (21%), and its energies to free an H atom 0.48 eV too high (18%). Some of the measured barriers count from H₂ dissolved in the oxide, which could move that first error by 0.1 eV (6%) either way. Those are all in Si, SiGe, SiC or SiO₂, and no other material's, passivant's or step's energy was checked. r²SCAN's anharmonic X–H stretches were on average 2.6% from 12 measured ones, some of them on free surfaces. That failed our check, as it did no better between like cases than predicting no change. Against 10 measured levels of dangling bonds at Si and SiC under SiO₂, HSE06 was 0.58 eV off on average (28% of the gap). That failed our check, as it did no better between like cases than predicting no change. On Si its +1/0 levels were on average 0.31 eV too low (28%), and its 0/−1 levels 0.13 eV too high (12%). On SiC those of a C adatom over a second-layer C, which may not be the measured centre, were 2.01 eV too high (62%). Against 46 measured levels of main-group defects in bulk crystals, placed in the middle of such stacks' channels, HSE06 gave a value for 43, and was 0.13 eV off on average (7% of the gap). That missed our marks, but beat predicting no change between like cases. Against 24 measured levels of transition metals placed likewise, HSE06 was 0.18 eV off on average (13% of the gap). That passed our check. Against 9 measured levels in insulators, which are less surely assigned, HSE06 gave a value for 7, and was 0.54 eV off on average (8% of the insulator's calculated gap), mostly too low. That missed our marks, but beat predicting no change between like cases. Against 36 measured valence offsets at insulators, HSE06 was 0.73 eV off on average (36% of their size), mostly too low. That missed our marks, but beat predicting no change between like cases. HSE06's isotropic hyperfine couplings were a median of 22% from 9 measured ones. That missed our marks, but beat predicting no change between like cases."], "members": [{"member": "a dangling bond on N, backed by two Si, at H146, 2.0 Å into the amorphous SiO₂ from interface 2, Si(001) under nitrided SiO₂", "note": "At mid-gap HSE06 has the charge −1 when bare, and 0 with the passivant. The stack was built round an H atom at this site, so a larger passivant may have less room than one that was there as the insulator grew.", "HSE06": 1.72, "HISS": 1.84, "r²SCAN": 1.62}, {"member": "a dangling bond on Si, backed by three O, at H148, 5.9 Å into the amorphous SiO₂ from interface 1, Si(001) under nitrided SiO₂", "note": "The stack was built round an H atom at this site, so a larger passivant may have less room than one that was there as the insulator grew.", "HSE06": 5.54, "HISS": 5.69, "r²SCAN": 5.65}, {"member": "a dangling bond on Si, backed by three Si, at H133, 1.4 Å into the Si from interface 1, Si(001) under nitrided SiO₂", "note": "The stack was built round an H atom at this site, so a larger passivant may have less room than one that was there as the insulator grew.", "HSE06": 4.65, "HISS": 4.72, "r²SCAN": 4.71}], "agreement": {"margin": 0.05, "all methods": {"on_each_member's_sign": {"agree": 3, "disagree": 0}, "on_each_pair's_order": {"agree": 3, "disagree": 0}}, "HISS against HSE06": {"on_each_member's_sign": {"agree": 3, "disagree": 0}, "on_each_pair's_order": {"agree": 3, "disagree": 0}, "mean_difference": 0.113, "mean_absolute_difference_as_percent_of_the_mean_size": 2.9, "mean_absolute_difference_in_changes_between_members_as_percent_of_their_mean_size": 2.1}, "r²SCAN against HSE06": {"on_each_member's_sign": {"agree": 3, "disagree": 0}, "on_each_pair's_order": {"agree": 3, "disagree": 0}, "mean_difference": 0.0233, "mean_absolute_difference_as_percent_of_the_mean_size": 2.3, "mean_absolute_difference_in_changes_between_members_as_percent_of_their_mean_size": 5.5}}}, {"quantity": "the energy that passivation takes up, in eV, with atoms exchanged with their elements and the Fermi level at mid-gap in Si", "methods_and_checks": ["Plane-wave PAW DFT, with waves that fade out about a cutoff of 510 eV and end at 561, the one k-point (¼, ¼, ¼) and 0.01 eV of Gaussian smearing. The meta-GGA r²SCAN and the screened hybrid HSE06 each relaxed all the atoms, at a fixed lattice. The learned potential PET-MAD proposed the forms. Each defect is in its lowest held charge, and a group such as OH is whole unless a note says otherwise. A layer's band edges are calculated apart, in the same functional on a k-mesh, and lined up by the potential at its inner atoms. They are the bulk material's, and lack a thin layer's confinement, though a monolayer's are those of the lone sheet. A crystal's have r²SCAN's shift from spin–orbit coupling, which nothing else has, and a glass's lie in the tails of its bands. Against 10 measured activation energies of H₂'s reaction with dangling bonds and of the H's loss, with zero-point terms, HSE06 was 0.35 eV off on average (16% of their size). That missed our marks, but beat predicting no change between like cases. The others' mean misses were: HISS 0.36 eV (17%), r²SCAN 0.39 eV (18%). At the Si and Ge of a channel, its barriers counted from H₂ in the gas were on average 0.33 eV too low (21%), and its energies to free an H atom 0.48 eV too high (18%). Some of the measured barriers count from H₂ dissolved in the oxide, which could move that first error by 0.1 eV (6%) either way. Those are all in Si, SiGe, SiC or SiO₂, and no other material's, passivant's or step's energy was checked. r²SCAN's anharmonic X–H stretches were on average 2.6% from 12 measured ones, some of them on free surfaces. That failed our check, as it did no better between like cases than predicting no change. Against 10 measured levels of dangling bonds at Si and SiC under SiO₂, HSE06 was 0.58 eV off on average (28% of the gap). That failed our check, as it did no better between like cases than predicting no change. On Si its +1/0 levels were on average 0.31 eV too low (28%), and its 0/−1 levels 0.13 eV too high (12%). On SiC those of a C adatom over a second-layer C, which may not be the measured centre, were 2.01 eV too high (62%). Against 46 measured levels of main-group defects in bulk crystals, placed in the middle of such stacks' channels, HSE06 gave a value for 43, and was 0.13 eV off on average (7% of the gap). That missed our marks, but beat predicting no change between like cases. Against 24 measured levels of transition metals placed likewise, HSE06 was 0.18 eV off on average (13% of the gap). That passed our check. Against 9 measured levels in insulators, which are less surely assigned, HSE06 gave a value for 7, and was 0.54 eV off on average (8% of the insulator's calculated gap), mostly too low. That missed our marks, but beat predicting no change between like cases. Against 36 measured valence offsets at insulators, HSE06 was 0.73 eV off on average (36% of their size), mostly too low. That missed our marks, but beat predicting no change between like cases. HSE06's isotropic hyperfine couplings were a median of 22% from 9 measured ones. That missed our marks, but beat predicting no change between like cases."], "members": [{"member": "a dangling bond on N, backed by two Si, at H146, 2.0 Å into the amorphous SiO₂ from interface 2, Si(001) under nitrided SiO₂", "note": "At mid-gap HSE06 has the charge −1 when bare, and 0 with the passivant. The stack was built round an H atom at this site, so a larger passivant may have less room than one that was there as the insulator grew.", "HSE06": -1.33, "HISS": -1.61, "r²SCAN": -1.17}, {"member": "a dangling bond on Si, backed by three O, at H148, 5.9 Å into the amorphous SiO₂ from interface 1, Si(001) under nitrided SiO₂", "note": "The stack was built round an H atom at this site, so a larger passivant may have less room than one that was there as the insulator grew.", "HSE06": -5.15, "HISS": -5.46, "r²SCAN": -5.2}, {"member": "a dangling bond on Si, backed by three Si, at H133, 1.4 Å into the Si from interface 1, Si(001) under nitrided SiO₂", "note": "The stack was built round an H atom at this site, so a larger passivant may have less room than one that was there as the insulator grew.", "HSE06": -4.26, "HISS": -4.49, "r²SCAN": -4.26}], "agreement": {"margin": 0.05, "all methods": {"on_each_member's_sign": {"agree": 3, "disagree": 0}, "on_each_pair's_order": {"agree": 3, "disagree": 0}}, "HISS against HSE06": {"on_each_member's_sign": {"agree": 3, "disagree": 0}, "on_each_pair's_order": {"agree": 3, "disagree": 0}, "mean_difference": -0.273, "mean_absolute_difference_as_percent_of_the_mean_size": 7.6, "mean_absolute_difference_in_changes_between_members_as_percent_of_their_mean_size": 2.1}, "r²SCAN against HSE06": {"on_each_member's_sign": {"agree": 3, "disagree": 0}, "on_each_pair's_order": {"agree": 3, "disagree": 0}, "mean_difference": 0.0367, "mean_absolute_difference_as_percent_of_the_mean_size": 2.0, "mean_absolute_difference_in_changes_between_members_as_percent_of_their_mean_size": 5.5}}}]}